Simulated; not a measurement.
{"formula": "YAl", "space_group": "Cmcm", "property": "Bader charges", "method": {"name": "r²SCAN, with Bader's analysis of the density", "program": "our DFT code", "known_error": "In our tests on over 100 crystals, our DFT code's and VASP's mean charges of an element differed by 0.01 e in the median, and by about 0.3 e at most, in perchlorates, where our DFT code's match a calculation with all the electrons."}, "notes": ["Sites are numbered by element in the order of the structure's list, and are given only where an element's atoms differ by 0.05 e or more.", "A Bader charge is not an oxidation state: in a salt it's usually smaller, and in an alloy it also counts how the atoms share the space.", "Our own script averages the atoms' charges, and gives any maximum of the density on a bond between two like atoms of a non-metal or metalloid to those atoms.", "Electrons between the atoms, as in an electride, count as an atom's unless the density has a maximum there.", "The remaining notes are on the crystal's structure and ground state.", "A crystal with this formula and space group has been made, but this one began from another, predicted structure, and needn't have the same arrangement of atoms."], "structure": {"cell": {"a": 8.974, "b": 7.467, "c": 5.62}, "sites": [["Y", "8g", 0.1845, 0.3483, 0.25], ["Al", "4a", 0, 0, 0], ["Al", "4c", 0, 0.6916, 0.25]], "relaxed_in": "r²SCAN", "starting_structure": "a calculated one from the Alexandria database"}, "values": {"mean_charges_e": {"Y": 1.33, "Al": -1.33}, "charges_of_unlike_sites_e": {"Al1": -1.12, "Al2": -1.55}, "mean_basin_volumes_Å3": {"Y": 18.6, "Al": 28.5}}, "ground_state": {"method": "r²SCAN", "program": "our DFT code", "energy_above_hull_meV_per_atom": 9, "magnetic_order": "none"}, "notes_on_the_results": {"notes": ["The remaining notes are on the crystal's structure and ground state.", "The crystal lies 9 meV per atom above another structure of this formula, one built by analogy with a form of TbAl, in space group Pbcm."]}, "run_times": {"this_property": ["Our DFT code, r²SCAN single point with Bader charges (8 atoms, 490 k-points): 25 s on 4 vCPUs (Intel Xeon)."]}}